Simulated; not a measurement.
{"formula": "MgSO4·4H2O", "space_group": "P2_1/c", "property": "effective masses", "method": {"name": "r²SCAN+rVV10 without spin–orbit coupling or phonons, as the bare bands' conductivity masses, averaged over each edge's carriers at 300 K", "program": "The DFT code and BoltzTraP2 26.3.1"}, "notes": ["A carrier's mass is the harmonic mean over directions.", "The distance to the next band is the least at one k-point, among the states within 0.1 eV of the edge.", "A density-of-states mass gives the effective density of states at 300 K, and can lie under the conductivity mass where a band isn't parabolic.", "Coordinates of k are in the reciprocal axes of the conventional cell.", "The remaining notes are on the crystal's structure and ground state.", "In a crystal of molecules, the gap in r²SCAN+rVV10 was typically 35 to 45% narrower than by G₀W₀ in our tests."], "caution": "Some of these results are doubtful; see the notes after them.", "values": {"electron_mass_mₑ": 0.52, "electron_masses_by_direction_mₑ": {"along b": 0.51, "at 14° from c": 0.52, "at 14° from the normal to the bc plane": 0.53}, "electron_density_of_states_mass_mₑ": 0.51, "effective_density_of_conduction_states_at_300_K_per_cm3": 9.3e+18, "conduction_bottom_at": "Γ", "distance_to_the_next_conduction_band_eV": 0.75, "hole_mass_mₑ": 22, "hole_masses_by_direction_mₑ": {"at 14° from the normal to the ab plane": 15, "at 14° from a": 27, "along b": 30}, "hole_density_of_states_mass_mₑ": 15, "effective_density_of_valence_states_at_300_K_per_cm3": 1.5e+21, "valence_top_at": "near k = (0.1, 0, −0.53)", "distance_to_the_next_valence_band_eV": 0.0}, "structure": {"cell": {"a": 5.794, "b": 13.444, "c": 9.681, "beta": 126.13}, "sites": [["Mg", "4e", 0.151, 0.1038, 0.2228], ["H", "4e", 0.0428, 0.7362, 0.7199], ["H", "4e", 0.1076, 0.0872, 0.483], ["H", "4e", 0.1359, 0.5223, 0.1701], ["H", "4e", 0.1418, 0.1911, 0.7247], ["H", "4e", 0.3362, 0.6839, 0.0401], ["H", "4e", 0.3803, 0.094, 0.0439], ["H", "4e", 0.3597, 0.5958, 0.942], ["H", "4e", 0.4698, 0.1914, 0.1529], ["S", "4e", 0.3714, 0.6076, 0.6738], ["O", "4e", -0.0067, 0.0783, 0.3594], ["O", "4e", 0.0373, 0.2494, 0.2174], ["O", "4e", 0.2399, 0.5471, 0.7391], ["O", "4e", 0.2572, 0.5757, 0.4981], ["O", "4e", 0.3132, 0.7135, 0.6795], ["O", "4e", 0.3172, 0.1424, 0.0891], ["O", "4e", 0.3135, 0.0907, 0.715], ["O", "4e", 0.4437, 0.6243, 0.055]], "relaxed_in": "r²SCAN+rVV10", "starting_structure": "a measured one from the Crystallography Open Database"}, "ground_state": {"method": "r²SCAN+rVV10", "program": "dft", "energy_above_hull_meV_per_atom": 1, "magnetic_order": "none"}, "notes_on_the_results": {"notes": ["The interpolation failed our checks on a uniform k-mesh of 105 points, so these masses are from one of 240, with any finer points near the band edges."], "on_the_method": {"known_error": "We have no test on crystals of molecules or on bands as narrow as its holes', whose masses depend strongly on the functional, and whose real carriers often hop as small polarons."}}, "run_times": {"this_property": ["r²SCAN+rVV10 single point with band energies, 14 runs (72 atoms, 16 k-points): from 14 s (bands at 1 k-point) to 3.1 min (bands at 320 k-points) on 16 vCPUs, summing to 21 min.", "BoltzTraP2, band interpolation and Boltzmann transport (72 atoms, 14 bands, 450 irreducible k-points): 33 s on 4 vCPUs (AMD EPYC).", "BoltzTraP2, band interpolation and Boltzmann transport (72 atoms, 14 bands, 1,026 irreducible k-points): 49 s on 32 vCPUs (Intel Xeon).", "Together these used 6.0 vCPU-hours."]}}